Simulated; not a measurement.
{"formula": "Gd3BiO3", "space_group": "C2/m", "property": "surface energy and band edges", "of": {"face": "(1 0 0)", "termination": "O, with GdBi at 0.68 Å beneath it as cut"}, "method": {"name": "r²SCAN on a slab", "program": "dft"}, "notes": ["The cut breaks 8.5 Gd–Bi (3.45 Å) and 4.3 Gd–O (2.24 Å) bonds per nm², for the two new faces together.", "The slab is bare and stoichiometric. A learned potential (PET-OMat, with Tb for Gd) chose its cut and starting positions, from which r²SCAN relaxed it, with its middle held.", "The values leave out spin–orbit coupling.", "The remaining notes are on the crystal's structure and ground state.", "The ground state's band edges weren't searched for again with spin–orbit coupling, so its gap with that may be too wide. The ground state's two gaps alone don't show whether spin–orbit coupling has inverted the bands.", "r²SCAN can choose the wrong magnetic order, or give one to a crystal that really has none."], "caution": "Some of these results are doubtful; see the notes after them.", "values": {"surface_energy_J_per_m2": null, "ionisation_energy_eV": null, "electron_affinity_eV": null}, "structure": {"cell": {"a": 13.318, "b": 3.953, "c": 11.896, "beta": 118.63}, "sites": [["Gd", "4i", 0.1212, 0, 0.4404], ["Gd", "4i", 0.1292, 0, 0.9025], ["Gd", "4i", 0.347, 0, 0.7952], ["Bi", "4i", 0.3799, 0, 0.3195], ["O", "4i", 0.0626, 0, 0.1958], ["O", "4i", 0.3104, 0, 0.5912], ["O", "4i", 0.339, 0, 0.9873]], "relaxed_in": "r²SCAN", "starting_structure": "a calculated one from the Materials Project", "slab": {"atoms": 84, "thickness_A": 17.5, "surface_cell": {"a": 7.91, "b": 11.9, "gamma": 90.0}}}, "ground_state": {"method": "r²SCAN", "program": "dft", "energy_above_hull_meV_per_atom": 8, "magnetic_order": "antiferromagnetic"}, "notes_on_the_results": {"notes": ["The slab, or the cell that it's set against, may not have kept the crystal's state of spins and orbitals, since the slab has under a quarter of that cell's gap. So its figures are unreliable, and none is given as a value.", "The remaining notes are on the crystal's structure and ground state.", "At its size, the gap in r²SCAN is typically 20 to 40% too narrow, by our tests, and can be under half the real one."], "on_the_method": {"known_error": "None applies, since it gives no value."}}, "run_times": {"this_property": ["The learned potential PET-OMat, first guess at the structure, which DFT may not use (28 atoms): 8 s on 4 vCPUs (Intel Xeon).", "The learned potential PET-OMat, screening and relaxations of candidate slabs, 5 runs: from 14 s (at most 96 atoms) to 3.3 min (at most 96 atoms, 11 faces) on 16 vCPUs, summing to 8.9 min.", "r²SCAN relaxation in a fixed cell, 7 runs (spin-polarised, cell with vacuum): from 9.6 min (56 atoms, 6 k-points, 9 steps) to 62 min (112 atoms, 3 k-points, 11 steps) on 16 vCPUs, summing to 4.1 h.", "r²SCAN relaxation in a fixed cell, 5 runs (spin-polarised, cell with vacuum): from 26 min (84 atoms, 20 k-points, 4 steps) to 5.5 h (168 atoms, 10 k-points, 8 steps) on 32 vCPUs, summing to 9.3 h.", "r²SCAN single point, 10 runs (spin-polarised): from 5.8 min (28 atoms, 420 k-points) to 56 min (112 atoms, 21 k-points, cell with vacuum) on 32 vCPUs, summing to 3.4 h.", "r²SCAN single point, 3 runs (56 atoms, 6 k-points, spin-polarised, cell with vacuum): 3.2 to 6.5 min each on 16 vCPUs (AMD EPYC), summing to 14 min.", "r²SCAN single point with band energies (84 atoms, 35 k-points, bands at 17 k-points, spin-polarised, cell with vacuum): 39 min on 32 vCPUs (Intel Xeon).", "r²SCAN single point with band energies, 2 runs (28 atoms, bands at 1 k-point, spin-polarised): 76 s (18 k-points) and 2.1 min (40 k-points) on 16 vCPUs.", "HSE06 single point with band energies, 2 runs (28 atoms, 18 k-points, bands at 2 k-points, spin-polarised): 8.4 to 14 min each on 32 vCPUs (AMD EPYC).", "PBEsol+U single point, 2 runs (28 atoms, 6 k-points, spin-polarised): 16 to 35 s each on 4 vCPUs (AMD EPYC).", "PBEsol+U search for the lowest filling of the orbitals (28 atoms, 6 k-points, spin-polarised, light settings): 20 s on 4 vCPUs (AMD EPYC).", "HSE06 single point, with its SCF unconverged (56 atoms, 6 k-points, spin-polarised, cell with vacuum): 19 min on 32 vCPUs (AMD EPYC).", "HSE06 single point, unfinished, 3 runs (56 atoms, 6 k-points, spin-polarised, cell with vacuum): 5.0 h each on 32 vCPUs (AMD EPYC), summing to 15 h.", "r²SCAN single point, out of memory (168 atoms, 21 k-points, spin-polarised, cell with vacuum): 61 s on 32 vCPUs (Intel Xeon).", "Together these used 1004 vCPU-hours.", "These runs were for 4 cuts of its faces together."]}}